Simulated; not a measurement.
{"formula": "CsTcO4", "space_group": "I4_1/a", "property": "electric field gradients and quadrupole couplings", "method": {"name": "r²SCAN", "program": "dft", "known_error": "In our tests on 74 crystals, 83 quadrupole couplings of various elements lay typically 10% from the measured ones, and within 25% four times in five, though small ones can be far off."}, "notes": ["The gradients are for atoms at rest. Vzz is the tensor's principal value of largest size. A coupling is the size of eQVzz/h, for the isotope's tabulated quadrupole moment Q (Stone, IAEA, INDC(NDS)-0833, 2021).", "The remaining notes are on the crystal's structure and ground state.", "The gap in r²SCAN is typically 20 to 30% too narrow, by our tests."], "caution": "The crystal's structure or ground state is in some doubt; see the notes after the results.", "values": {"sites": {"Cs": {"Vzz_1e21_V_per_m2": -4.33, "asymmetry": 0.0, "isotope": "133Cs", "quadrupole_coupling_size_MHz": 0.359, "highest_NQR_line_MHz": 0.077}, "Tc": {"Vzz_1e21_V_per_m2": 0.76, "asymmetry": 0.0, "isotope": "99Tc", "quadrupole_coupling_size_MHz": 2.37, "highest_NQR_line_MHz": 0.395}, "O": {"Vzz_1e21_V_per_m2": 3.32, "asymmetry": 0.07, "Vzz_axis": "towards a neighbouring Tc", "isotope": "17O", "quadrupole_coupling_size_MHz": 2.05, "highest_NQR_line_MHz": 0.616}}}, "structure": {"origin_choice": 2, "cell": {"a": 5.989, "c": 14.245}, "sites": [["Cs", "4a", 0, 0.25, 0.125], ["Tc", "4b", 0, 0.25, 0.625], ["O", "16f", 0.0787, 0.029, 0.694]], "relaxed_in": "r²SCAN", "starting_structure": "a calculated one from the Open Quantum Materials Database"}, "ground_state": {"method": "r²SCAN", "program": "dft", "energy_above_hull_meV_per_atom": 5, "magnetic_order": "none"}, "notes_on_the_results": {"notes": ["Among the atoms of O, Vzz lies along 4 different directions.", "By Löwdin's projections, O's p orbital along the axis of Vzz holds 1.47 electrons, and the two across it 1.62 each on average. These counts move charge from anions to cations, so they compare only between sites with like neighbours, and to about 0.03 electron. In our tests an imbalance of under 0.2 electron followed the gradient poorly.", "The remaining notes are on the crystal's structure and ground state.", "The crystal lies 5 meV per atom above another structure of this formula, one from the Materials Project in space group Pnma."]}, "run_times": {"this_property": ["r²SCAN single point with electric field gradients (12 atoms, 147 k-points): 10 s on 4 vCPUs (AMD EPYC).", "r²SCAN single point (12 atoms, 147 k-points): 12 s on 4 vCPUs (AMD EPYC).", "Together these used 88 vCPU-seconds."]}}